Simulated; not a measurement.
{"formula": "Mg(NH3)(H5BN)2", "space_group": "P2_1/c", "property": "spin–orbit splittings at the band edges", "method": {"name": "r²SCAN with spin–orbit coupling", "program": "dft", "known_error": "In our tests on 11 semiconductors with no atom heavier than tellurium, r²SCAN's split-off energies were typically 5% under the measured ones (in Carrier and Wei, arXiv:cond-mat/0403409), while its gaps are usually too narrow, and its spin splittings have had only one test against measurement (Sakano et al., arXiv:1205.3005)."}, "notes": ["The bands, and so the gap, were made self-consistent with spin–orbit coupling, with no atom moved.", "The crystal has an inversion, which with time reversal keeps every level twofold, so no band's spins are split.", "Coordinates of k are in the reciprocal axes of the conventional cell.", "The remaining notes are on the crystal's structure and ground state.", "The gap in r²SCAN+rVV10 is typically 20 to 30% too narrow, by our tests."], "structure": {"cell": {"a": 7.816, "b": 8.923, "c": 8.526, "beta": 95.29}, "sites": [["N", "4e", 0.0322, 0.0038, 0.2164], ["N", "4e", 0.3311, 0.6081, 0.9724], ["N", "4e", 0.414, 0.1241, 0.165], ["H", "4e", -0.0023, 0.0802, 0.1305], ["H", "4e", 0.0118, 0.0584, 0.318], ["H", "4e", 0.0577, 0.6995, 0.9955], ["H", "4e", 0.0583, 0.0788, 0.7943], ["H", "4e", 0.2197, 0.7175, 0.1868], ["H", "4e", 0.2608, 0.1561, 0.6718], ["H", "4e", 0.2448, 0.6492, 0.498], ["H", "4e", 0.3158, 0.507, 0.0253], ["H", "4e", 0.2743, 0.224, 0.3702], ["H", "4e", 0.3985, 0.1451, 0.0472], ["H", "4e", 0.4548, 0.6384, 0.0056], ["H", "4e", 0.4758, 0.1624, 0.8163], ["H", "4e", 0.4578, 0.6056, 0.3112], ["Mg", "4e", 0.2917, 0.5712, 0.7283], ["B", "4e", 0.2083, 0.7228, 0.0401], ["B", "4e", 0.3531, 0.2375, 0.7582]], "relaxed_in": "r²SCAN+rVV10", "starting_structure": "a calculated one from the Materials Project"}, "values": {"r²SCAN_gap_without_the_coupling_eV": 5.65, "r²SCAN_gap_with_the_coupling_eV": 5.65, "valence_top_at": "near k = (0.08, 0, 0.42)", "conduction_bottom_at": "near k = (0.08, 0.37, −0.04)", "valence_spin_splitting_meV": 0, "valence_spin_splitting_coefficient_α_eV_Å": 0, "conduction_spin_splitting_meV": 0, "conduction_spin_splitting_coefficient_α_eV_Å": 0}, "ground_state": {"method": "r²SCAN+rVV10", "program": "dft", "energy_above_hull_meV_per_atom": 13, "magnetic_order": "none"}, "notes_on_the_results": {"notes": ["Without the coupling, neither edge is a threefold level that lies clear of the other bands, so no split-off energy is given."]}, "run_times": {"this_property": ["r²SCAN single point, 2 runs (76 atoms): 10 s (3×3×3 k-mesh) and 13 s (72 k-points) on 16 vCPUs (AMD EPYC).", "r²SCAN single point with band energies, 3 runs (76 atoms, 3×3×3 k-mesh): from 16 s (bands at 50 k-points) to 22 s (bands at 48 k-points) on 16 vCPUs (AMD EPYC), summing to 60 s.", "r²SCAN+SOC single point with band energies (76 atoms, 3×3×3 k-mesh, with a search for the band edges over many further k-points): 25 s on 16 vCPUs (AMD EPYC).", "Together these used 29 vCPU-minutes."]}}